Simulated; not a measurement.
{"property": "how strain changes a point defect's energies", "host": "fcc Ir", "formula": "Ir", "defect": "Al on a site of Ir", "symbol": "Al_Ir", "method": "Plane-wave PAW DFT, in a supercell of 108 sites with 6×6×6 k-points, Methfessel–Paxton smearing of 0.2 eV and the defect's own symmetry, at 0 K and without vibrations, dispersion or spin–orbit coupling. It started on that site and was rattled and relaxed, and no other site was searched. PBEsol relaxed the atoms to 0.005 eV/Å without strain, and to 0.01 at each strain of the series. r²SCAN and RPBE each moved the atoms again, without strain. Each method has its own lattice and elastic constants, and its cutoff's middle is 390 eV in PBEsol, 570 eV in r²SCAN and 390 eV in RPBE. Each relaxed cell was searched for lower electronic states of that symmetry. A strained one starts from the unstrained structure and magnetic order, so another form may come lower under strain. Dipoles come from the stress less the perfect supercell's, averaged over the defect's own symmetry.", "known_error": "On about 4×4×4 k-points the main method (PBEsol, or RPBE in Fe, Co and Ni) missed 63 measured volumes of solutes and vacancies in elemental metals by just over 25% of their mean size on average, with every clear sign right, which narrowly fails a mark that was set beforehand. It was worst in iron and for both vacancies that were checked, whose contractions came out about twice the measured ones. No compound was checked. The series' departures from straight lines depend on the k-mesh, and are unsure.", "definitions": "Strain and stress are positive in tension. The conventional cell's a lies along x and its b in the plane of x and y, and tensors are listed as xx, yy, zz, yz, xz and xy. The elastic dipole is minus the formation energy's slope in the strain, with the atoms' chemical potentials fixed. The relaxation volume is that energy's slope in the pressure, where 1 Å³ is 6.24 meV/GPa. It's the crystal's change of volume at a fixed number of sites. An atom's listed neighbours are only its nearest, and may leave out bonds that are over about a tenth longer. Under biaxial strain the crystal is a film on the named plane with a free face, and under uniaxial stress a bar along the named direction with free sides, both by linear elasticity.", "notes": [], "host_crystal": {"space_group": "Fm-3m", "a_b_c_Å": {"PBEsol": [3.83, 3.83, 3.83], "r²SCAN": [3.845, 3.845, 3.845], "RPBE": [3.886, 3.886, 3.886]}, "volume_per_atom_Å3": {"PBEsol": 14.05, "r²SCAN": 14.21, "RPBE": 14.67}, "bulk_modulus_GPa": {"PBEsol": 387, "r²SCAN": 378, "RPBE": 332}, "elastic_constants_in_PBEsol_GPa": {"C11": 649, "C12": 257, "C44": 286}}, "structure_in_PBEsol": {"point_group_within_0.04_Å": "m-3m", "in_words": "One Al has 12 Ir at 2.70 Å, and lies on a site of Ir, which in the perfect crystal has 12 neighbours at a mean 2.71 Å.", "nearest_atoms_Å": ["Al 0.00 0.00 0.00", "Ir 1.91 1.91 0.00", "Ir 1.91 0.00 1.91", "Ir 1.91 0.00 -1.91", "Ir -1.91 1.91 0.00", "Ir -1.91 -1.91 0.00", "Ir 0.00 -1.91 -1.91", "Ir -1.91 0.00 1.91", "Ir 0.00 1.91 1.91", "Ir 0.00 -1.91 1.91", "Ir 1.91 -1.91 0.00", "Ir -1.91 0.00 -1.91", "Ir 0.00 1.91 -1.91"]}, "Bader_charges_and_volumes_in_PBEsol": "Al +2.20 e and 4.5 Å³", "elastic_dipole_eV": {"PBEsol": [-1.3, -1.3, -1.3, 0.0, 0.0, 0.0], "r²SCAN": [-1.5, -1.5, -1.5, 0.0, 0.0, 0.0], "RPBE": [-1.2, -1.2, -1.2, 0.0, 0.0, 0.0]}, "relaxation_volume_Å3": {"PBEsol": -0.5, "r²SCAN": -0.6, "RPBE": -0.6}, "slopes_of_the_formation_energy": {"meV_per_%_of_biaxial_strain": {"(1 1 1)": {"PBEsol": 19, "r²SCAN": 22, "RPBE": 18}}, "meV_per_%_of_strain_under_uniaxial_stress": {"[1 0 0]": {"PBEsol": 6, "r²SCAN": 7, "RPBE": 5}}}, "agreement_of_the_methods": "Each of the defect's volumes and slopes has 3 methods. Of the 1 that aren't close to zero, they agree on every sign, and their range is a median 20% of the largest size.", "series_in_PBEsol": {"hydrostatic_pressure": {"volume_change_%": [-1.5, 0.0, 1.5], "pressure_GPa": [6.04, 0.0, -5.57], "defect": {"change_in_formation_energy_meV": [-23, 0, 15], "mean_distance_from_Al_to_its_12_nearest_Ir_Å": [2.687, 2.702, 2.718]}}, "biaxial_strain_on_(1 1 1)": {"strain_%": [-2.0, -1.0, 0.0, 1.0, 2.0], "stress_GPa": [-19.63, -9.21, 0.0, 8.11, 15.22], "volume_change_per_unit_strain": 1.49, "defect": {"change_in_formation_energy_meV": [-81, -30, 0, 9, -2], "mean_distance_from_Al_to_its_12_nearest_Ir_Å": [2.672, 2.687, 2.702, 2.718, 2.735]}}, "uniaxial_stress_along_[1 0 0]": {"strain_%": [-1.0, 0.0, 1.0], "stress_GPa": [-5.1, 0.0, 4.96], "volume_change_per_unit_strain": 0.43, "defect": {"change_in_formation_energy_meV": [-10, 0, 1], "mean_distance_from_Al_to_its_12_nearest_Ir_Å": [2.698, 2.702, 2.707]}}}, "run_times": ["PBEsol relaxation, in the DFT code (108 atoms): 29 s on 32 vCPUs (AMD EPYC).", "PBEsol relaxation and search for lower states of the perfect supercell, in the DFT code (108 atoms): 84 s on 32 vCPUs (AMD EPYC).", "PBEsol relaxation and search for lower states, in the DFT code (108 atoms): 239 s on 32 vCPUs (AMD EPYC).", "PBEsol relaxations and searches for lower states under strain of the perfect supercell, in the DFT code, 3 runs (108 atoms): 140 to 717 s each on 32 vCPUs (AMD EPYC).", "PBEsol relaxations and searches for lower states under strain, in the DFT code, 3 runs (108 atoms): 474 to 968 s each on 32 vCPUs (AMD EPYC).", "r²SCAN relaxation and search for lower states of the perfect supercell, in the DFT code (108 atoms): 157 s on 32 vCPUs (AMD EPYC).", "r²SCAN relaxation and search for lower states, in the DFT code (108 atoms): 672 s on 32 vCPUs (AMD EPYC).", "RPBE relaxation and search for lower states of the perfect supercell, in the DFT code (108 atoms): 80 s on 32 vCPUs (AMD EPYC).", "RPBE relaxation and search for lower states, in the DFT code (108 atoms): 248 s on 32 vCPUs (AMD EPYC)."]}